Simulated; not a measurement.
{"formula": "CaPtZn3", "space_group": "Cmcm", "property": "plasma frequency and Fermi velocity", "method": {"name": "r²SCAN", "program": "The DFT code and BoltzTraP2 26.3.1", "known_error": "In our tests on 28 metals, its plasma frequencies missed the measured ones by 13% in the median and were mostly too high, most of all in the magnets Fe and FeSn, at 1.7 and 2.6 times the measured."}, "notes": ["BoltzTraP2 interpolated the bands from 3540 irreducible k-points. The sums over the Fermi surface are at 300 K, without spin–orbit coupling. The plasma frequency is Drude's, unscreened. All electrons are taken to have one mean free path λ, which isn't calculated. Correlations that make electrons heavier are left out."], "structure": {"cell": {"a": 5.864, "b": 11.008, "c": 5.755}, "sites": [["Ca", "4c", 0, 0.2466, 0.25], ["Pt", "4c", 0, 0.8665, 0.25], ["Zn", "4c", 0, 0.6422, 0.25], ["Zn", "8e", 0.2568, 0, 0]], "relaxed_in": "r²SCAN", "starting_structure": "a calculated one from the Alexandria database"}, "values": {"plasma_frequency_eV": 4.94, "rms_fermi_velocity_1e5_m_per_s": 7.02, "resistivity_times_mean_free_path_1e-16_ohm_m2": 15.5, "lowest_plasma_frequency_eV": 4.34, "highest_plasma_frequency_eV": 5.37, "resistivity_times_mean_free_path_along_best_axis_1e-16_ohm_m2": 12.9, "resistivity_times_mean_free_path_along_worst_axis_1e-16_ohm_m2": 20.0}, "ground_state": {"method": "r²SCAN", "program": "dft", "energy_above_hull_meV_per_atom": 50, "magnetic_order": "none"}, "notes_on_the_results": {"notes": ["The plasma frequency is 5.37 eV along c, 5.06 along a and 4.34 along b, with a root mean square of 4.94. On their own k-mesh, these sums have 0.35 states per eV and atom at the Fermi level.", "The resistivity times λ is 12.9 × 10⁻¹⁶ Ω m² along c, 15.2 along a and 20.0 along b, with a harmonic mean of 15.5."]}, "run_times": {"this_property": ["r²SCAN single point with band energies, 10 runs (10 atoms, 256 k-points): from 12 s (bands at 84 k-points) to 46 s (bands at 1,770 k-points) on 16 vCPUs (AMD EPYC), summing to 4.1 min.", "BoltzTraP2, band interpolation and Boltzmann transport, 4 runs (10 atoms, 5 bands): from 15 s (84 irreducible k-points) to 28 s (1,269 irreducible k-points) on 4 vCPUs (AMD EPYC), summing to 77 s.", "BoltzTraP2, band interpolation and Boltzmann transport (10 atoms, 5 bands, 3,540 irreducible k-points): 39 s on 32 vCPUs (AMD EPYC).", "Together these used 91 vCPU-minutes."]}}